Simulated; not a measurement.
{"formula": "Rb2Au3Tl", "space_group": "Pmma", "property": "relaxed structure and formation energy", "method": {"name": "r²SCAN", "program": "dft", "known_error": "On alloys and other crystals with few anions or none in our tests, it missed measured formation enthalpies by 0.05 eV per atom and volumes by 1.5% on average. Its competing phases and elements may have used one too. Put on one zero, their energies agreed within 0.13 meV per atom in nine of ten, but about one magnetic run in fifty ended in another state."}, "notes": ["A learned potential took the relaxation's first steps, and DFT finished it. No distortion of lower symmetry was looked for, except any that an order of spins or orbitals brings, so the crystal may be unstable against one.", "The values with spin–orbit coupling rest on a further run, with no atom moved. All the others leave it out.", "The hull is built from a list of measured and predicted phases of these elements, in the same method. Most of those were relaxed by a learned potential and then loosely by DFT, which in a few left the potential's cell as it was.", "In our tests the cohesive energies of 22 transition metals missed by 0.4 eV per atom on average, and a compound carries its elements' errors in proportion.", "Without spin–orbit coupling, which lowers free atoms of Tl, Pb, Bi and Po, the cohesive energy is too high.", "The states at the Fermi level are averaged over about 0.1 eV.", "A label such as Rb1 counts that element's sites, in the structure's order.", "The formation energy is relative to bcc Rb, fcc Au and hcp Tl.", "Our list of phases has no other structure of this formula, so none was compared."], "structure": {"cell": {"a": 5.719, "b": 6.833, "c": 9.123}, "sites": [["Rb", "2e", 0.25, 0, 0.3709], ["Rb", "2f", 0.25, 0.5, 0.1317], ["Au", "2a", 0, 0, 0], ["Au", "4k", 0.25, 0.2087, 0.7849], ["Tl", "2f", 0.25, 0.5, 0.5736]], "relaxed_in": "r²SCAN", "before_relaxation": {"source": "a measured one from the Crystallography Open Database", "space_group": "Pmma", "cell": {"a": 5.66, "b": 6.741, "c": 9.044}, "sites": [["Rb", "2e", 0.25, 0, 0.3741], ["Rb", "2f", 0.25, 0.5, 0.1328], ["Au", "2a", 0, 0, 0], ["Au", "4k", 0.25, 0.2095, 0.7848], ["Tl", "2f", 0.25, 0.5, 0.5744]]}}, "values": {"formation_energy_eV_per_atom": -0.328, "energy_above_hull_meV_per_atom": 0, "cohesive_energy_eV_per_atom": 2.64, "band_gap_eV": 0.0, "states_at_fermi_level_per_eV_per_atom": 0.09, "unenhanced_sommerfeld_coefficient_mJ_per_K2_per_mol_of_atoms": 0.22, "density_g_per_cm3": 9.0, "volume_Å3_per_atom": 29.71, "magnetic_order": "none", "formation_energy_with_spin_orbit_eV_per_atom": -0.32, "band_gap_with_spin_orbit_eV": 0.0, "states_at_fermi_level_with_spin_orbit_per_eV_per_atom": 0.1, "dimensions_of_bonding": 3, "is_polar": false, "nearest_neighbours_Å": {"Au–Tl": 2.77, "Au–Au": 2.82, "Rb–Au": 3.5}, "neighbours": {"Rb1": "8 Au (4 at 3.50, 2 at 3.67 and 2 at 4.04 Å), 4 Rb (2 at 3.71 and 2 at 4.05 Å) and 2 Tl at 3.89 Å", "Rb2": "10 Au (4 at 3.57, 2 at 3.74 and 4 at 3.89 Å), 4 Rb (2 at 3.73 and 2 at 4.05 Å) and 3 Tl (2 at 3.93 and 1 at 4.03 Å)", "Au1": "6 Au (4 at 2.82 and 2 at 2.86 Å) and 6 Rb (2 at 3.67 and 4 at 3.89 Å) [icosahedron]", "Au2": "1 Tl at 2.77 Å, 3 Au (2 at 2.82 and 1 at 2.85 Å) and 6 Rb at 3.50 to 4.04 Å [1 more Au at 3.98 Å]", "Tl": "2 Au at 2.77 Å (92° apart), 2 Tl at 3.16 Å and 5 Rb (2 at 3.89, 2 at 3.93 and 1 at 4.03 Å)"}, "lowest_mixture_of_other_formulas": [{"formula": "Rb3Au5Tl", "space_group": "Imma", "share_of_atoms": 0.837, "formation_energy_eV_per_atom": -0.309, "structure_is_by_analogy": true}, {"formula": "Rb3Au4Tl4", "space_group": "Immm", "share_of_atoms": 0.097, "formation_energy_eV_per_atom": -0.239, "structure_is_from": "Alexandria"}, {"formula": "Rb8Tl11", "space_group": "R-3c", "share_of_atoms": 0.067, "formation_energy_eV_per_atom": -0.195, "structure_is_from": "the Materials Project"}], "energy_above_that_mixture_meV_per_atom": -33}, "measured": ["Measured at an unlisted temperature: a = 5.660 Å, b = 6.741 Å and c = 9.044 Å (Li et al., Inorganic Chemistry, 2009; COD 4302645). The relaxed volume is 3.3% larger. In the measured cell, the relaxed fractional coordinates put every atom within 0.03 Å of its measured place.", "Measured: volume 28.76 Å³/atom (293 K, diffraction)."], "notes_on_the_results": {"notes": ["The relaxed crystal is itself among the listed phases, one from the Materials Project, and the Materials Project or the COD lists a sample in its space group.", "No lower state came from starting with parallel spins.", "It has no gap, as the valence and conduction bands overlap, by at least 0.53 eV.", "With spin–orbit coupling it has no gap, as the valence and conduction bands overlap by at least 0.39 eV. Without it there is none, as they overlap by at least 0.53 eV. The two overlaps come from different k-points, so a change in them needn't all be the coupling's."]}, "run_times": {"relaxation_and_ground_state": ["r²SCAN single point, 4 runs (12 atoms): from 19 s (90 k-points, light settings) to 24 s (90 k-points, spin-polarised, light settings) on 4 vCPUs (AMD EPYC), summing to 84 s.", "r²SCAN single point (12 atoms, 240 k-points): 15 s on 16 vCPUs (AMD EPYC).", "r²SCAN relaxation, 2 runs (12 atoms): 13 s (72 k-points, 5 steps) and 13 s (120 k-points, 4 steps) on 16 vCPUs (AMD EPYC).", "r²SCAN single point with band energies, 4 runs (12 atoms, 120 k-points): from 12 s (bands at 48 k-points) to 34 s (bands at 377 k-points) on 16 vCPUs (AMD EPYC), summing to 78 s.", "r²SCAN single point with density of states (12 atoms, 64 k-points, 512-point k-mesh for the density of states): 16 s on 16 vCPUs (AMD EPYC).", "r²SCAN+SOC single point with density of states (12 atoms, 64 k-points, 512-point k-mesh for the density of states): 41 s on 16 vCPUs (AMD EPYC).", "r²SCAN+SOC single point with band energies (12 atoms, 64 k-points, bands at 15 k-points): 20 s on 16 vCPUs (AMD EPYC).", "Together these used 58 vCPU-minutes."]}}